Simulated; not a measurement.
{"formula": "HfVSi2O7", "space_group": "C2", "property": "magnetic ordering temperature, exchange couplings and magnons", "method": {"name": "r²SCAN+U (U = 1 eV on V) fit to collinear orders' energies, with a classical Monte Carlo", "program": "The DFT code and UppASD 6.0.2", "known_error": "On oxides and fluorides with a U it was mostly too low, and came within a quarter of the measured ordering temperature for 7 of 9 in our first test but only 1 of 11 in a second, where it gave 0.1 to 2 times the measured one, and it was far too high for a ferromagnetic iodide."}, "notes": ["The couplings are from the energies of collinear orders, with the relaxed crystal held. 10 runs were made, in cells of up to 22 atoms. The k-meshes have 36 to 48 points.", "They are fitted to E = −Σ J e·e over pairs of unit vectors, so a positive J favours parallel spins. There are 5 couplings, out to 7.2 Å, which take in those of longer bonds. They have as many terms as there are energies, so nothing tests the fit.", "The magnons are from linear spin-wave theory without anisotropy.", "The Curie–Weiss temperature is much rougher than an ordering temperature, and can have the wrong sign where couplings compete.", "A coupling's neighbours are the number of such pairs that an atom of its first site has, on average.", "With the same couplings, quantum spins S would have mean-field and Curie–Weiss temperatures (S + 1)/S times as large as these classical ones.", "With a U the couplings and magnons may still be too strong. Classical spins order too low, which can hide that in the temperature.", "The values leave out spin–orbit coupling.", "The remaining notes are on the crystal's structure and ground state.", "In our tests on oxides, the gap in r²SCAN with a U missed measured ones by 0.5 eV on average, and was about as often too wide as too narrow.", "r²SCAN+U can choose the wrong magnetic order, or give one to a crystal that really has none."], "values": {"neel_temperature_K": 3.2, "mean_field_temperature_K": 4.6, "curie_weiss_temperature_K": -2.5, "model_keeps_the_order": true, "magnon_bandwidth_meV": 1.0, "fastest_magnon_speed_km_per_s": 0.44, "slowest_magnon_speed_km_per_s": 0.18, "mean_spins_with_what_they_induce_μB": {"V": 3.0}, "chief_couplings": [{"pair": "V–V", "distance_Å": 4.71, "neighbours": 2, "spins": "opposed", "J_meV": -0.3}, {"pair": "V–V", "distance_Å": 5.37, "neighbours": 4, "spins": "opposed", "J_meV": -0.08}, {"pair": "V–V", "distance_Å": 6.55, "neighbours": 2, "spins": "parallel", "J_meV": -0.03}, {"pair": "V–V", "distance_Å": 6.67, "neighbours": 4, "spins": "parallel", "J_meV": 0.08}, {"pair": "V–V", "distance_Å": 7.22, "neighbours": 2, "spins": "opposed", "J_meV": -0.01}]}, "structure": {"cell": {"a": 6.549, "b": 8.505, "c": 4.71, "beta": 102.14}, "sites": [["Hf", "2a", 0, 0, 0], ["V", "2a", 0, 0.3754, 0], ["Si", "4c", 0.2219, 0.6847, 0.4091], ["O", "2b", 0, 0.6733, 0.5], ["O", "4c", 0.1119, 0.1847, 0.2809], ["O", "4c", 0.2226, 0.8441, 0.2149], ["O", "4c", 0.2504, 0.0303, 0.7838]], "relaxed_in": "r²SCAN+U (U = 1 eV on V)", "starting_structure": "a calculated one from the Open Quantum Materials Database"}, "ground_state": {"method": "r²SCAN+U", "program": "dft", "energy_above_hull_meV_per_atom": 48, "magnetic_order": "antiferromagnetic"}, "notes_on_the_results": {"notes": ["All of one atom's couplings add up to: V +1.19 meV. In such a sum each counts as positive where it favours this order. In the model, parallel spins lie 0.92 meV per spin above this order, with the structure held.", "In the model this order is stable against every small turn, so no spiral, canting or other order lies lower."]}, "run_times": {"this_property": ["r²SCAN+U single point, 6 runs (22 atoms, spin-polarised): from 27 s (36 k-points) to 40 s (45 k-points) on 4 vCPUs (AMD EPYC), summing to 3.3 min.", "r²SCAN+U single point, 4 runs (22 atoms, spin-polarised): from 19 s (48 k-points) to 28 s (40 k-points) on 16 vCPUs, summing to 95 s.", "UppASD, classical Heisenberg Monte Carlo temperature scan with the model's ground state and spin waves (2 spins and 14 couplings per cell, supercells of some thousands of spins): 25 s on 16 vCPUs (AMD EPYC).", "Together these used 45 vCPU-minutes."]}}